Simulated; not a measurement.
{"formula": "Ca2Pt4Zn3Ge", "space_group": "P-4m2", "property": "optical response and colour of a metal", "method": {"name": "r²SCAN", "program": "dft", "known_error": "In our tests on 21 metals, its reflectance near 633 nm missed the measured one by 4 percentage points in the median, but by 19 to 28 in copper, TiN and AuAl₂, and in an earlier test by 38 in VN."}, "notes": ["The spectrum is that of independent particles, without local fields or spin–orbit coupling. The free electrons' damping isn't calculated, but taken as 0.1 eV. The transitions between bands are smeared by 0.1 eV, and their lifetimes, which would smooth peaks and dips, are left out.", "A reflectance is a flat surface's at normal incidence, and the colour is that of its mirror reflection in daylight. They and ε are means over polarisations. The film is free-standing and has that mean ε, and the sunlight is AM1.5G. The sphere is far smaller than the wavelength, and a value for a range is a mean over photon energy.", "The lowest plasmon is taken as the first energy at which ε₁ rises through zero with an ε₂ under 2, or under 5 if that zero is sharp. The strongest peak of energy loss can lie far higher. Over 8 eV ε₁ often grazes zero, so the plasmon can be many eV wide, and another zero could have counted. Its energy hasn't been tested against measurement."], "values": {"unscreened_plasma_energy_of_free_electrons_eV": 4.49, "least_unscreened_plasma_energy_over_polarisations_eV": 3.35, "polarisation_of_plasmon_and_onset": "across c", "lowest_plasmon_eV": 10.88, "interband_onset_eV": null, "reflectance_percent": {"450 nm": 55, "550 nm": 61, "633 nm": 63, "650 nm": 65}, "permittivity_at_633_nm": {"ε1": -9.2, "ε2": 15}, "interband_ε2": {"0.5 eV": 72, "0.75 eV": 44, "1 eV": 39, "1.25 eV": 36, "1.5 eV": 28, "2 eV": 15, "3 eV": 8.4, "5 eV": 5.3}, "plasmonic_quality_−ε1/ε2_at_633_nm": 0.61, "colour_CIELAB": {"L*": 82, "a*": -1, "b*": 5, "C*": 5}, "sunlight_absorbed_by_an_opaque_piece_percent": 34, "daylight_through_a_10_nm_film_percent": 29, "width_of_hyperbolic_range_eV": 0.0, "absorption_of_a_small_sphere_in_water_um2_per_um3": {"400 to 700 nm": 23, "700 to 1350 nm": 4.2}, "mean_interband_ε2_from_800_to_2500_nm": 41}, "structure": {"cell": {"a": 4.216, "c": 10.419}, "sites": [["Ca", "2g", 0, 0.5, 0.2391], ["Pt", "1a", 0, 0, 0], ["Pt", "1b", 0.5, 0.5, 0], ["Pt", "2g", 0, 0.5, 0.6295], ["Zn", "1c", 0.5, 0.5, 0.5], ["Zn", "2g", 0, 0.5, 0.8667], ["Ge", "1d", 0, 0, 0.5]], "relaxed_in": "r²SCAN", "starting_structure": "a calculated one from the Alexandria database"}, "ground_state": {"method": "r²SCAN", "program": "dft", "energy_above_hull_meV_per_atom": 50, "magnetic_order": "none"}, "notes_on_the_results": {"notes": ["The free electrons' plasma energy is 4.49 eV (5.0 across c and 3.4 along c). The plasmon is given for light polarised across c, where the crystal conducts best. That polarisation's ε₁ first rises through zero at 5.59 eV, but with an ε₂ of 3.8 that is too damped to count as a plasmon. With such a loss a zero counts only if its width is under a fifth of its energy, and this one's width is 2.22 eV. The lowest zero that is sharp, or has little loss, is the plasmon at 10.88 eV.", "For light polarised across c, the ε₂ of the transitions between bands is already over 1 at 0.3 eV, the lowest energy that is looked at, so no onset is given. A clear window, in which it stays under 1 just above the plasmon, is looked for only where the plasmon lies under 5 eV.", "At 633 nm, depending on the polarisation, it reflects 61% across c and 69% along c, a contrast of 9 points by the unrounded values.", "The absorption of a small sphere of it in water has no strong, clear peak between 0.5 and 5 eV, but rises to 80 μm² per μm³ by 5 eV. The sphere's plasmon needs ε₁ near −3.5 and a small ε₂.", "From 3.85 eV to 4.72 eV, ε₁ is negative for one polarisation and positive for another, and that is the widest of several such stretches. But to count as hyperbolic it has to be larger in size than ε₂ in both, and no such range is 0.05 eV wide. Within that stretch it comes nearest at 4.44 eV, where ε is −1.3 + 4.6i across c and 1.9 + 7.0i along c."]}, "run_times": {"this_property": ["r²SCAN single point with independent-particle optics (10 atoms, 300 k-points, 75-point k-mesh for the optics, 159 bands, k·p interpolation between the k-points): 1.7 min on 4 vCPUs (AMD EPYC)."]}}